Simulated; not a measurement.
{"step": "Si–H → bare Si + H in a nearby bond, in a cell of charge +1", "site": "a dangling bond on Si, backed by three Si", "place": "0.5 Å into the Si from interface 2, the lower (001) face of Si under Al₂O₃", "stack": "Al₂O₃ on Si(001)", "series": ["H that leaves one passivated site, to end in a nearby bond (at H126, a dangling bond on Si, backed by three Si) in a stack of Al₂O₃ on Si(001), by the charge", "the step X–H → bare X + H in a nearby bond, in a cell of charge +1 (X is the site's own atom), at the dangling bonds in a stack of Al₂O₃ on Si(001)"], "model": "The clean cell has 255 atoms and is 10.9 × 10.9 Å in the plane. It repeats 17 Å of Si and 15 Å of amorphous Al₂O₃, with no vacuum. The cell is a periodic stack of 17 Å of Si(001), at its own r²SCAN lattice in the plane, and 15 Å of amorphous Al₂O₃, of about 3.2 g/cm³. The channel's two faces have 24 Si–O and 4 Si–H bonds, and 2 Si–Si between their own atoms. The film has just enough oxygen to close every shell. The learned potentials NEP89 and PET-MAD melted the film and cooled it over about 110 ps, with restraints that kept the faces' chosen bonds, the layers and a small dipole, and kept it from crystallising. It was chosen from several such quenches for a clean gap and a weak field in the channel, in r²SCAN. r²SCAN made and undid 12 defects in it, to let it settle, and relaxed its atoms and its period. A real interface has many local structures, and this is only one model. The disorder of so small a cell leaves a built-in field of about 0.7 V/nm in the film, in HSE06, which shifts its levels with depth.", "method": "Plane-wave PAW DFT in our DFT code, with waves that fade out about a cutoff of 510 eV and end at 561, the one k-point (¼, ¼, ¼) and 0.01 eV of Gaussian smearing. A model of springs sketched routes for this step, with its possible partners and the sides from which they meet. A learned potential followed those, and proposed 2 routes. The meta-GGA r²SCAN took a single point at each one's top, and relaxed the ends of each, with all atoms free in a fixed lattice. It ran a climbing-image nudged elastic band of five inner images on 1 of them. The screened hybrid HSE06 then relaxed that route's ends and band again. The values in the double range-separated hybrid HISS are single points on HSE06's structures. A charge's periodic images are removed by this study's own solution of Komsa and Pasquarello's model for layered dielectrics. A band edge is the bulk's in the same functional, lined up by the potential in its layer. Every functional's start, top and end were solved with a search for lower electronic states. This is one step at one site of one model, and another mechanism can be lower. The energies have no vibrations, tunnelling or temperature.", "known_errors": "Against 10 measured activation energies of H₂'s reaction with dangling bonds and of the H's loss, with zero-point terms, HSE06 was 0.35 eV off on average (16% of their size). That missed our marks, but beat predicting no change between like cases. The others' mean misses were: HISS 0.36 eV (17%), r²SCAN 0.39 eV (18%). At the Si and Ge of a channel, its barriers counted from H₂ in the gas were on average 0.33 eV too low (21%), and its energies to free an H atom 0.48 eV too high (18%). Some of the measured barriers count from H₂ dissolved in the oxide, which could move that first error by 0.1 eV (6%) either way. Those are all in Si, SiGe, SiC or SiO₂, and no other material's, passivant's or step's energy was checked. This stack's HSE06 barrier for holes from Si into amorphous Al₂O₃, as a mean over its interfaces, is 0.44 eV (14%) under the median of 4 laboratories' measurements, which span 0.8 eV. This stack's HSE06 barrier for electrons from the valence edge of Si into amorphous Al₂O₃, as a mean over its interfaces, is 0.74 eV (22%) under the median of 2 laboratories' measurements. In 162 cases drawn at random, a wider search from another seed found a top over 0.1 eV lower in r²SCAN for 11, by up to 1.05 eV (65% of its barrier). In 124 cases, VASP's r²SCAN barrier on the same structures differed by 0.01 eV on average (0.9%).", "notes": ["In HSE06, HISS and r²SCAN the start has a hole in the stack's own bands, or on atoms further from the site. Its energy then may depend on this thin cell, so no barrier or reaction energy uses it."], "conventions": "The reaction energy is the end's less the start's. Each is this route's own local minimum, with the reactants or the products side by side, and their lowest form can lie well under it. Atoms keep their numbers in the clean stack, but for added ones and the site's own H, which follow those, and z runs across the layers. Each near atom is given in one periodic image, so a bond may cross the cell's edge. An IAO charge is an atom's charge in our DFT code's intrinsic atomic orbitals. This thin cell's gap is wider than the bulk's, so it can hold a carrier on atoms that it would leave in a thick layer.", "bonds_in_HSE06": {"broken": ["Si7–Si15", "Si8–H256"], "formed": ["Si7–H256", "Si15–H256"]}, "reverse_barrier_eV": {"HSE06": 0.7, "HISS": 0.85, "r²SCAN": 0.65}, "eV over the neutral passivated site alone and a hole at the valence edge of Si": {"top": {"HSE06": 2.29, "HISS": 2.29, "r²SCAN": 2.41}, "end": {"HSE06": 1.59, "HISS": 1.44, "r²SCAN": 1.76}}, "paths": {"HSE06": {"distance_along_it_angstrom": [0.0, 0.6, 1.21, 1.91, 2.58, 3.31, 3.94], "uncorrected_energy_eV": [0.0, 0.13, 0.67, 1.61, 2.02, 1.48, 1.32], "lengths_angstrom": {"Si7–Si15": [2.39, 2.4, 2.41, 2.42, 2.59, 2.92, 3.11], "Si7–H256": [4.12, 3.69, 3.2, 2.79, 2.17, 1.69, 1.65], "Si8–H256": [1.49, 1.49, 1.48, 1.57, 1.99, 2.65, 3.01], "Si15–H256": [3.23, 2.98, 2.52, 1.87, 1.58, 1.59, 1.6]}}, "r²SCAN": {"distance_along_it_angstrom": [0.0, 0.55, 1.27, 1.88, 2.52, 3.16, 3.9], "uncorrected_energy_eV": [0.0, 0.09, 0.65, 1.61, 2.14, 1.71, 1.48], "lengths_angstrom": {"Si7–Si15": [2.39, 2.39, 2.41, 2.44, 2.59, 2.88, 3.11], "Si7–H256": [4.13, 3.76, 3.13, 2.69, 2.15, 1.71, 1.64], "Si8–H256": [1.49, 1.49, 1.49, 1.55, 2.01, 2.6, 3.03], "Si15–H256": [3.24, 3.06, 2.55, 1.96, 1.58, 1.6, 1.6]}}}, "hydrogen's_vibrations_in_r²SCAN": {"moving_atoms_with_all_others_held": ["H256"], "harmonic_modes_per_cm": {"start": [585, 608, 2109], "top": ["730i", 607, 1681], "end": [598, 833, 1886]}, "zero_point_energy_to_add_eV": {"barrier": {"H": -0.063, "D": -0.045}, "reverse_barrier": {"H": -0.064, "D": -0.045}, "reaction_energy": {"H": 0.001, "D": 0.001}}}, "rates": {"about": "Estimates as (kT/h) exp(−barrier/kT), with any zero-point term above, and with no entropy or tunnelling. They are for atoms that already lie as at that end, so the supply of a reactant isn't in them. A barrier under 0.15 eV has none, nor has a path with no top between its ends, or an end that is held or that lies over a dip. The isotope ratio is from the harmonic partition functions of the modes above. An error of 0.1 eV is a factor of 18 at 125 °C, and of 6 at 400 °C.", "reverse at 125 °C": {"log10_per_second": {"HSE06": 4.9, "HISS": 3.0, "r²SCAN": 5.5}, "spread_in_decades": 2.5, "rate_over_that_with_D_for_every_moving_H": 1.9}, "reverse at 400 °C": {"log10_per_second": {"HSE06": 8.4, "HISS": 7.3, "r²SCAN": 8.8}, "spread_in_decades": 1.5, "rate_over_that_with_D_for_every_moving_H": 1.6}}, "electrons_in_HSE06": {"gap of Si, eV": 1.13, "start": {"iao_charges": {"H256": -0.07, "Si8": 0.07, "Si7": 1.11, "Si15": -0.09}, "hirshfeld_spins": {"Si74": 0.02, "Si100": 0.02, "Si92": 0.02, "Si84": 0.02}}, "top": {"iao_charges": {"H256": 0.04, "Si8": -0.01, "Si7": 1.16, "Si15": 0.02}, "hirshfeld_spins": {"Si8": 0.53}, "localised orbitals over the valence edge of Si": [{"eV": -0.82, "spin": "up", "filling": 1.0, "largest_shares": {"Si8": 0.15, "Si23": 0.03, "Si15": 0.02, "Si22": 0.02}}, {"eV": 0.51, "spin": "down", "filling": 0.0, "largest_shares": {"Si8": 0.34, "H256": 0.08, "Si15": 0.08, "Si23": 0.06}}]}, "end": {"iao_charges": {"H256": -0.15, "Si8": -0.04, "Si7": 1.3, "Si15": 0.2}, "hirshfeld_spins": {"Si8": 0.57}, "localised orbitals over the valence edge of Si": [{"eV": 0.5, "spin": "down", "filling": 0.0, "largest_shares": {"Si8": 0.41, "Si15": 0.07}}]}}, "ends_in_HSE06": {"start": [{"atom": "H256", "bonds_angstrom": {"Si8": 1.492}}, {"atom": "Si8", "bonds_angstrom": {"H256": 1.492, "Si16": 2.343, "Si15": 2.344, "Si5": 2.402}, "bond_angles_degrees": [105.8, 107.4, 108.8, 110.1, 111.8, 112.7]}, {"atom": "Si7", "bonds_angstrom": {"O125": 1.603, "O118": 1.638, "Si10": 2.368, "Si15": 2.39}, "bond_angles_degrees": [103.5, 104.7, 106.7, 110.5, 111.2, 120.0]}, {"atom": "Si15", "bonds_angstrom": {"Si8": 2.344, "Si23": 2.366, "Si24": 2.37, "Si7": 2.39}, "bond_angles_degrees": [97.1, 102.7, 105.9, 109.9, 118.0, 119.3]}], "end": [{"atom": "H256", "bonds_angstrom": {"Si15": 1.596, "Si7": 1.651}, "bond_angles_degrees": [146.1]}, {"atom": "Si8", "bonds_angstrom": {"Si15": 2.313, "Si16": 2.319, "Si5": 2.404}, "bond_angles_degrees": [102.6, 107.7, 111.3]}, {"atom": "Si7", "bonds_angstrom": {"O125": 1.572, "O118": 1.602, "H256": 1.651, "Si10": 2.319}, "bond_angles_degrees": [99.5, 103.9, 103.9, 109.0, 117.9, 119.3]}, {"atom": "Si15", "bonds_angstrom": {"H256": 1.596, "Si8": 2.313, "Si24": 2.341, "Si23": 2.341}, "bond_angles_degrees": [99.2, 101.0, 101.8, 110.8, 113.9, 128.6]}]}, "near_atoms_in_HSE06_angstrom": {"start": {"H256": [1.36, 1.28, -1.19], "Si15": [-0.01, -0.13, 1.38], "Si8": [0.93, 1.66, 0.19], "Si7": [-1.71, -1.18, 0.06], "O125": [-1.33, -1.84, -1.35], "O118": [-2.78, -0.01, -0.34], "Si5": [-0.8, 3.32, 0.03], "Si23": [-1.27, 1.17, 2.91], "Si24": [1.39, -1.51, 2.7], "O121": [3.45, -1.41, -1.21], "Si12": [-2.5, 2.57, 1.53], "O123": [-1.14, 3.48, -1.54], "Si4": [-3.78, 1.14, 0.26], "Al229": [-1.83, -2.02, -2.98], "Si16": [2.69, 2.6, 1.41], "Si10": [-2.7, -2.76, 1.51], "Al136": [0.79, -0.83, -4.23], "O184": [2.6, -0.53, -3.85], "O246": [0.42, 0.87, -4.73], "Si31": [0.08, 2.54, 4.23], "Si32": [2.75, -0.14, 4.09], "Si22": [1.4, 3.92, 2.87], "Si20": [-4.1, -1.45, 2.84], "Si13": [0.06, 5.12, 1.37], "O203": [4.6, 1.19, -2.51], "Al150": [3.8, 0.72, -3.91], "H120": [-3.46, -4.57, -0.83], "Si2": [-4.25, -3.92, 0.25], "O116": [-5.37, -2.88, -0.39]}, "top, those over 0.1 Å from the start": {"H256": [0.0, 0.0, 0.0], "Si15": [-0.01, -0.13, 1.58], "Si8": [0.89, 1.75, 0.34], "Si23": [-1.36, 1.24, 2.94]}, "end, those over 0.1 Å from the start": {"H256": [-0.52, -0.84, 0.56], "Si15": [0.23, 0.06, 1.64], "Si8": [0.97, 1.76, 0.25], "Si7": [-1.98, -1.35, -0.03], "O125": [-1.51, -1.96, -1.4], "Si24": [1.49, -1.53, 2.81], "Al229": [-1.84, -2.07, -3.07], "Si10": [-2.76, -2.8, 1.6], "Si32": [2.8, -0.11, 4.16]}}, "run_times": ["r²SCAN relaxation in our DFT code (255 atoms): 63 s on 16 vCPUs (AMD EPYC).", "r²SCAN single point with a search for lower states in our DFT code, 4 runs (255 atoms): 123 to 377 s each on 16 vCPUs (AMD EPYC, Intel Xeon).", "sketches of the reaction's routes from a model of springs: 3 s on 2 vCPUs (Intel Xeon).", "searches for saddles and their ends with a learned potential, and not DFT (255 atoms): 10 s on one shared H100.", "r²SCAN single point in our DFT code, 2 runs (255 atoms): 64 to 72 s each on 16 vCPUs (AMD EPYC).", "r²SCAN relaxation of a reaction's end in our DFT code, 4 runs (255 atoms): 89 to 232 s each on 16 vCPUs (AMD EPYC).", "r²SCAN elastic band in our DFT code (255 atoms): 1,700 s on 16 vCPUs (AMD EPYC).", "HSE06 relaxation in our DFT code (255 atoms): 289 s on 16 vCPUs (AMD EPYC).", "HSE06 single point with a search for lower states in our DFT code (255 atoms): 433 s on 32 vCPUs (AMD EPYC).", "HSE06 relaxation of a reaction's end in our DFT code, 2 runs (255 atoms): 731 to 1,811 s each on 16 vCPUs (Intel Xeon, Intel Xeon Platinum 8259CL).", "HSE06 elastic band in our DFT code (255 atoms): 7,742 s on 32 vCPUs (Intel Xeon).", "HSE06 single point with a search for lower states in our DFT code, 3 runs (255 atoms): 35 to 36 s each on one H100.", "HISS single point with a search for lower states in our DFT code, 3 runs (255 atoms): 47 to 71 s each on one H100.", "HISS single point with a search for lower states in our DFT code (255 atoms): 512 s on 32 vCPUs (AMD EPYC).", "r²SCAN displacements of hydrogen in our DFT code, 3 runs (255 atoms): 425 to 619 s each on 16 vCPUs (AMD EPYC 9755, Intel Xeon)."]}